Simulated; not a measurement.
{"formula": "C12H18N4O", "space_group": "P-1", "property": "Bader charges", "method": {"name": "r²SCAN+rVV10, with Bader's analysis of the density", "program": "our DFT code", "known_error": "In our tests on over 100 crystals, our DFT code's and VASP's mean charges of an element differed by 0.01 e in the median, and by about 0.3 e at most, in perchlorates, where our DFT code's match a calculation with all the electrons."}, "notes": ["Sites are numbered by element in the order of the structure's list, and are given only where an element's atoms differ by 0.05 e or more.", "A Bader charge is not an oxidation state: in a salt it's usually smaller, and in an alloy it also counts how the atoms share the space.", "Our own script averages the atoms' charges, and gives any maximum of the density on a bond between two like atoms of a non-metal or metalloid to those atoms.", "The remaining notes are on the crystal's structure and ground state.", "In a crystal of molecules, the gap in r²SCAN+rVV10 was typically 35 to 45% narrower than by G₀W₀ in our tests."], "structure": {"cell": {"a": 7.309, "b": 8.593, "c": 10.692, "alpha": 99.48, "beta": 104.81, "gamma": 112.24}, "sites": [["C", "2i", 0.0182, 0.1681, 0.3622], ["C", "2i", 0.0915, 0.3151, 0.4923], ["C", "2i", 0.1706, 0.6417, 0.8764], ["C", "2i", 0.1809, 0.9055, 0.8845], ["C", "2i", 0.1939, 0.4875, 0.9104], ["C", "2i", 0.2131, 0.0907, 0.9184], ["C", "2i", 0.2434, 0.8111, 0.9641], ["C", "2i", 0.3386, 0.954, 0.332], ["C", "2i", 0.3531, 0.2123, 0.311], ["C", "2i", 0.3723, 0.7938, 0.332], ["C", "2i", 0.3998, 0.3839, 0.2824], ["C", "2i", 0.4554, 0.1067, 0.3022], ["H", "2i", 0.0416, 0.657, 0.5041], ["H", "2i", 0.0437, 0.1814, 0.6195], ["H", "2i", 0.0663, 0.1002, 0.9133], ["H", "2i", 0.0982, 0.9514, 0.6291], ["H", "2i", 0.0704, 0.4144, 0.9472], ["H", "2i", 0.1837, 0.398, 0.8211], ["H", "2i", 0.2161, 0.4359, 0.4923], ["H", "2i", 0.2736, 0.158, 0.8488], ["H", "2i", 0.2619, 0.7048, 0.3691], ["H", "2i", 0.2751, 0.3727, 0.1941], ["H", "2i", 0.3267, 0.1609, 0.0206], ["H", "2i", 0.3325, 0.861, 0.0709], ["H", "2i", 0.3452, 0.5295, 0.9901], ["H", "2i", 0.345, 0.7212, 0.2295], ["H", "2i", 0.4148, 0.485, 0.3663], ["H", "2i", 0.405, 0.8621, 0.7246], ["H", "2i", 0.4516, 0.569, 0.7361], ["H", "2i", 0.4667, 0.1741, 0.6065], ["O", "2i", 0.169, 0.2627, 0.6038], ["N", "2i", 0.069, 0.6304, 0.75], ["N", "2i", 0.0768, 0.7923, 0.757], ["N", "2i", 0.175, 0.9653, 0.3586], ["N", "2i", 0.1858, 0.123, 0.3462]], "relaxed_in": "r²SCAN+rVV10", "starting_structure": "a measured one from the Crystallography Open Database"}, "values": {"mean_charges_e": {"C": 0.25, "H": 0.08, "O": -1.2, "N": -0.82}, "charges_of_unlike_sites_e": {"C1": 0.73, "C2": 0.59, "C3": 0.52, "C4": 0.39, "C5": -0.02, "C6": -0.01, "C7": -0.05, "C8": 0.52, "C9": 0.4, "C10": -0.01, "C11": 0.0, "C12": -0.04, "H1": 0.05, "H2": 0.62, "H3": 0.05, "H4": 0.08, "H5": 0.03, "H6": 0.07, "H7": 0.03, "H8": 0.04, "H9": 0.05, "H10": 0.04, "H11": 0.05, "H12": 0.07, "H13": 0.01, "H14": 0.02, "H15": 0.04, "H16": 0.08, "H17": 0.07, "H18": 0.07, "N1": -0.74, "N2": -0.9, "N3": -0.79, "N4": -0.87}, "mean_basin_volumes_Å3": {"C": 9.4, "H": 6.2, "O": 15.8, "N": 11.6}}, "ground_state": {"method": "r²SCAN+rVV10", "program": "our DFT code", "energy_above_hull_meV_per_atom": 176, "magnetic_order": "none"}, "run_times": {"this_property": ["Our DFT code, r²SCAN+rVV10 single point with Bader charges (70 atoms, 75 k-points): 72 s on 16 vCPUs (Intel Xeon)."]}}